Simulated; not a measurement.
{"formula": "CaNb3O6", "space_group": "Immm", "property": "infrared spectrum", "method": {"name": "PBEsol+U (U = 3.5 eV on Nb), from the harmonic vibrations at Γ and the Born charges", "program": "dft", "known_error": "In our tests of r²SCAN on 200 measured infrared and Raman lines of 41 crystals, half of the frequencies were within 1.6% and nine in ten within 7%, soft ones worst, but no intensity was compared with a measurement; none of those tests was on a magnet or was in PBEsol+U."}, "notes": ["Those differ slightly, which adds to the error of any difference between the runs, and can by itself fail a check.", "By symmetry, the optical modes are 12A2, seen in Raman spectra alone; and 17A1 + 13B1 + 15B2, seen in both Raman and infrared spectra.", "Only a few kinds of bond are examined in naming a mode's motion, so it may also stretch others.", "The magnetic order has less symmetry than the atoms, and the modes are averaged over its domains, so any splitting that it causes is left out.", "The lines are at their harmonic, transverse frequencies. Stability away from Γ wasn't calculated. Intensities are areas, averaged over directions and for a mole of the formula as it's written. A relative one has the largest as 100, and is null where symmetry forbids the line. Brackets give the direction of the field that is absorbed. Only the main shares of the kinetic energy are given.", "The remaining notes are on the crystal's structure and ground state.", "r²SCAN can choose the wrong magnetic order, or give one to a crystal that really has none."], "caution": "Some of these results are doubtful; see the notes after them.", "structure": {"cell": {"a": 6.707, "b": 7.074, "c": 10.277}, "sites": [["Ca", "4e", 0.2474, 0, 0], ["Nb", "4f", 0.3071, 0.5, 0], ["Nb", "8l", 0, 0.2242, 0.2766], ["O", "4i", 0, 0, 0.158], ["O", "4j", 0.5, 0, 0.1594], ["O", "16o", 0.2288, 0.3025, 0.1342]], "relaxed_in": "r²SCAN", "starting_structure": "a calculated one from the Open Quantum Materials Database"}, "values": {"infrared_active_lines": 45, "strongest_line_cm-1": 476, "its_intensity_km_per_mol": 2680, "total_intensity_km_per_mol": 15004, "highest_polar_longitudinal_frequency_cm-1": 690, "lines": [{"frequency_cm-1": 116, "symmetry": "B1 (∥ a)", "relative_intensity": 0, "raman_active": true, "kinetic_energy": "Ca 92%"}, {"frequency_cm-1": 118, "symmetry": "A2", "relative_intensity": null, "raman_active": true, "kinetic_energy": "Nb 87%"}, {"frequency_cm-1": 123, "symmetry": "B2 (∥ b)", "relative_intensity": 1, "raman_active": true, "kinetic_energy": "Nb 62%, Ca 27%"}, {"frequency_cm-1": 140, "symmetry": "A1 (∥ c)", "relative_intensity": 5, "raman_active": true, "kinetic_energy": "Ca 70%, Nb 28%"}, {"frequency_cm-1": 154, "symmetry": "A1 (∥ c)", "relative_intensity": 0, "raman_active": true, "kinetic_energy": "Nb 79%"}, {"frequency_cm-1": 154, "symmetry": "B1 (∥ a)", "relative_intensity": 2, "raman_active": true, "kinetic_energy": "Nb 81%"}, {"frequency_cm-1": 157, "symmetry": "B2 (∥ b)", "relative_intensity": 0, "raman_active": true, "kinetic_energy": "Nb 92%"}, {"frequency_cm-1": 158, "symmetry": "A2", "relative_intensity": null, "raman_active": true, "kinetic_energy": "Nb 42%, Ca 41%, O 17%"}, {"frequency_cm-1": 164, "symmetry": "A1 (∥ c)", "relative_intensity": 0, "raman_active": true, "kinetic_energy": "Nb 76%"}, {"frequency_cm-1": 177, "symmetry": "B1 (∥ a)", "relative_intensity": 3, "raman_active": true, "kinetic_energy": "Ca 53%, Nb 33%"}, {"frequency_cm-1": 179, "symmetry": "B2 (∥ b)", "relative_intensity": 0, "raman_active": true, "kinetic_energy": "Nb 88%"}, {"frequency_cm-1": 186, "symmetry": "B1 (∥ a)", "relative_intensity": 0, "raman_active": true, "kinetic_energy": "Nb 74%, O 23%"}, {"frequency_cm-1": 207, "symmetry": "A2", "relative_intensity": null, "raman_active": true, "kinetic_energy": "Nb 53%, Ca 30%, O 17%"}, {"frequency_cm-1": 223, "symmetry": "A1 (∥ c)", "relative_intensity": 0, "raman_active": true, "kinetic_energy": "Nb 74%, Ca 21%"}, {"frequency_cm-1": 235, "symmetry": "B2 (∥ b)", "relative_intensity": 13, "raman_active": true, "kinetic_energy": "O 80%, Nb 19%"}, {"frequency_cm-1": 238, "symmetry": "A2", "relative_intensity": null, "raman_active": true, "kinetic_energy": "O 93%"}, {"frequency_cm-1": 254, "symmetry": "A2", "relative_intensity": null, "raman_active": true, "kinetic_energy": "Nb 53%, O 47%"}, {"frequency_cm-1": 255, "symmetry": "B2 (∥ b)", "relative_intensity": 18, "raman_active": true, "kinetic_energy": "O 71%, Ca 17%"}, {"frequency_cm-1": 256, "symmetry": "B1 (∥ a)", "relative_intensity": 0, "raman_active": true, "kinetic_energy": "Nb 53%, O 44%"}, {"frequency_cm-1": 263, "symmetry": "A1 (∥ c)", "relative_intensity": 21, "raman_active": true, "kinetic_energy": "Nb 71%, O 25%"}, {"frequency_cm-1": 273, "symmetry": "A1 (∥ c)", "relative_intensity": 3, "raman_active": true, "kinetic_energy": "Nb 71%, O 27%"}, {"frequency_cm-1": 284, "symmetry": "B1 (∥ a)", "relative_intensity": 0, "raman_active": true, "kinetic_energy": "O 94%"}, {"frequency_cm-1": 291, "symmetry": "A2", "relative_intensity": null, "raman_active": true, "kinetic_energy": "O 76%"}, {"frequency_cm-1": 291, "symmetry": "B2 (∥ b)", "relative_intensity": 0, "raman_active": true, "kinetic_energy": "Nb 71%, Ca 16%"}, {"frequency_cm-1": 299, "symmetry": "A1 (∥ c)", "relative_intensity": 17, "raman_active": true, "kinetic_energy": "O 53%, Nb 45%"}, {"frequency_cm-1": 317, "symmetry": "B2 (∥ b)", "relative_intensity": 2, "raman_active": true, "kinetic_energy": "O 78%, Nb 20%"}, {"frequency_cm-1": 324, "symmetry": "A1 (∥ c)", "relative_intensity": 0, "raman_active": true, "kinetic_energy": "O 80%"}, {"frequency_cm-1": 334, "symmetry": "B1 (∥ a)", "relative_intensity": 0, "raman_active": true, "kinetic_energy": "O 61%, Nb 37%"}, {"frequency_cm-1": 341, "symmetry": "B2 (∥ b)", "relative_intensity": 0, "raman_active": true, "kinetic_energy": "O 50%, Nb 25%, Ca 24%"}, {"frequency_cm-1": 341, "symmetry": "A1 (∥ c)", "relative_intensity": 2, "raman_active": true, "kinetic_energy": "Ca 56%, Nb 30%"}, {"frequency_cm-1": 345, "symmetry": "B1 (∥ a)", "relative_intensity": 47, "raman_active": true, "kinetic_energy": "O 76%, Ca 20%"}, {"frequency_cm-1": 352, "symmetry": "A2", "relative_intensity": null, "raman_active": true, "kinetic_energy": "O 89%"}, {"frequency_cm-1": 360, "symmetry": "A2", "relative_intensity": null, "raman_active": true, "kinetic_energy": "O 82%, Nb 17%"}, {"frequency_cm-1": 384, "symmetry": "B2 (∥ b)", "relative_intensity": 0, "raman_active": true, "kinetic_energy": "O 93%", "motion": "stretches Nb–O"}, {"frequency_cm-1": 402, "symmetry": "A1 (∥ c)", "relative_intensity": 3, "raman_active": true, "kinetic_energy": "O 92%"}, {"frequency_cm-1": 418, "symmetry": "A2", "relative_intensity": null, "raman_active": true, "kinetic_energy": "O 91%", "motion": "stretches Nb–O"}, {"frequency_cm-1": 428, "symmetry": "B1 (∥ a)", "relative_intensity": 2, "raman_active": true, "kinetic_energy": "O 98%"}, {"frequency_cm-1": 436, "symmetry": "A1 (∥ c)", "relative_intensity": 2, "raman_active": true, "kinetic_energy": "O 88%", "motion": "stretches Nb–O"}, {"frequency_cm-1": 454, "symmetry": "B2 (∥ b)", "relative_intensity": 0, "raman_active": true, "kinetic_energy": "O 93%", "motion": "stretches Nb–O"}, {"frequency_cm-1": 463, "symmetry": "B1 (∥ a)", "relative_intensity": 14, "raman_active": true, "kinetic_energy": "O 85%", "motion": "stretches Nb–O"}, {"frequency_cm-1": 476, "symmetry": "A1 (∥ c)", "relative_intensity": 100, "raman_active": true, "kinetic_energy": "O 92%", "motion": "stretches Nb–O"}, {"frequency_cm-1": 479, "symmetry": "A2", "relative_intensity": null, "raman_active": true, "kinetic_energy": "O 88%", "motion": "stretches Nb–O"}, {"frequency_cm-1": 497, "symmetry": "B2 (∥ b)", "relative_intensity": 9, "raman_active": true, "kinetic_energy": "O 95%", "motion": "stretches Nb–O"}, {"frequency_cm-1": 509, "symmetry": "B1 (∥ a)", "relative_intensity": 12, "raman_active": true, "kinetic_energy": "O 88%", "motion": "stretches Nb–O"}, {"frequency_cm-1": 514, "symmetry": "B2 (∥ b)", "relative_intensity": 0, "raman_active": true, "kinetic_energy": "O 98%", "motion": "stretches Nb–O"}, {"frequency_cm-1": 514, "symmetry": "A1 (∥ c)", "relative_intensity": 26, "raman_active": true, "kinetic_energy": "O 90%", "motion": "stretches Nb–O"}, {"frequency_cm-1": 531, "symmetry": "A2", "relative_intensity": null, "raman_active": true, "kinetic_energy": "O 96%", "motion": "stretches Nb–O"}, {"frequency_cm-1": 539, "symmetry": "B2 (∥ b)", "relative_intensity": 89, "raman_active": true, "kinetic_energy": "O 86%", "motion": "stretches Nb–O"}, {"frequency_cm-1": 542, "symmetry": "A1 (∥ c)", "relative_intensity": 9, "raman_active": true, "kinetic_energy": "O 97%", "motion": "stretches Nb–O"}, {"frequency_cm-1": 561, "symmetry": "B1 (∥ a)", "relative_intensity": 82, "raman_active": true, "kinetic_energy": "O 97%", "motion": "stretches Nb–O"}, {"frequency_cm-1": 590, "symmetry": "B2 (∥ b)", "relative_intensity": 31, "raman_active": true, "kinetic_energy": "O 91%", "motion": "stretches Nb–O"}, {"frequency_cm-1": 593, "symmetry": "A1 (∥ c)", "relative_intensity": 0, "raman_active": true, "kinetic_energy": "O 92%", "motion": "stretches Nb–O"}, {"frequency_cm-1": 615, "symmetry": "B1 (∥ a)", "relative_intensity": 0, "raman_active": true, "kinetic_energy": "O 93%", "motion": "stretches Nb–O"}, {"frequency_cm-1": 618, "symmetry": "A1 (∥ c)", "relative_intensity": 42, "raman_active": true, "kinetic_energy": "O 95%", "motion": "stretches Nb–O"}, {"frequency_cm-1": 618, "symmetry": "A2", "relative_intensity": null, "raman_active": true, "kinetic_energy": "O 91%", "motion": "stretches Nb–O"}, {"frequency_cm-1": 642, "symmetry": "B2 (∥ b)", "relative_intensity": 0, "raman_active": true, "kinetic_energy": "O 99%", "motion": "stretches Nb–O"}, {"frequency_cm-1": 671, "symmetry": "A1 (∥ c)", "relative_intensity": 0, "raman_active": true, "kinetic_energy": "O 99%", "motion": "stretches Nb–O"}]}, "ground_state": {"method": "r²SCAN", "program": "dft", "energy_above_hull_meV_per_atom": 12, "magnetic_order": "antiferromagnetic"}, "notes_on_the_results": {"notes": ["In r²SCAN the gap is under 0.3 eV, so the crystal was relaxed again in PBEsol+U, with a U of 3.5 eV on Nb. These results are for that crystal, and the structure that is given is the one from which it began. The new cell is 0.1% larger, with the space group Imm2, and its gap on the k-mesh is 0.53 eV. Any axes, sites and symmetries in these results are that group's.", "The second strongest line, at 539 cm⁻¹, is 89% as strong as the strongest, so a small error could make them change places.", "The Born charges, as means over directions and each element's atoms, are 2.71 for Ca, 4.37 for Nb and −2.64 for O. A line's dipole needn't follow from the mean Born charges, since their principal values run from 2.12 to 7.14 for Nb and from −6.99 to −0.44 for O.", "In PBEsol+U the crystal relaxed again into space group Imm2. So the given structure's own values may differ.", "The remaining notes are on the crystal's structure and ground state.", "In r²SCAN, a gap as narrow as this crystal's is often half the real one, or less."]}, "run_times": {"this_property": ["PBEsol+U single point (40 atoms, 24 k-points, spin-polarised): 17 s on 16 vCPUs (AMD EPYC).", "PBEsol+U search for the lowest filling of the orbitals, 2 runs (40 atoms, 9 k-points, spin-polarised, light settings): 3.7 to 4.6 min each on 4 vCPUs (AMD EPYC).", "PBEsol+U single point, 5 runs (40 atoms, spin-polarised): from 22 s (24 k-points) to 95 s (128 k-points) on 16 vCPUs (AMD EPYC), summing to 3.7 min.", "PBEsol+U relaxation, 2 runs (40 atoms, 36 k-points, spin-polarised): 29 s (2 steps) and 71 s (8 steps) on 16 vCPUs (AMD EPYC).", "PBEsol+U single point with band energies, 2 runs (40 atoms, 96 k-points, spin-polarised): 64 s (bands at 12 k-points) and 2.7 min (bands at 79 k-points) on 16 vCPUs (AMD EPYC).", "PBEsol+U DFPT Γ-point phonons, permittivity and Born charges with their ground state (40 atoms, 96 k-points, spin-polarised): 14 h on 32 vCPUs (Intel Xeon).", "Together these used 458 vCPU-hours."]}}